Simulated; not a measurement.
{"formula": "NiCo3Cr8S16", "space_group": "R3m", "property": "magnetic ground state among collinear orders", "method": {"name": "r²SCAN", "program": "dft", "known_error": "On insulators without a U in our tests, it told rightly whether a magnet has a net moment or is an antiferromagnet in 124 of 135, missed measured ordered moments by 0.4 μB on average, and gave an order to 9 of 22 that really have none. Its competing phases and elements may have used any of our builds. Put on one zero, their energies agreed within 0.13 meV per atom in nine of ten, but about one magnetic run in fifty ended in another state."}, "notes": ["The moments are spins alone, and a site's is that within a sphere whose radius is about 0.4 of its atom's shortest bond.", "A label such as Co1 counts that element's sites, in the structure's order.", "r²SCAN's large moments can open a gap in a chalcogenide or pnictide of Fe, Co or Ni that is really a metal, as FeSe is, though a real gap may also be over twice as wide."], "caution": "Some of these results are doubtful; see the notes after them.", "values": {"magnetic_order": "antiferromagnetic", "kind_of_order_is_decided_in_this_method": false, "net_moment_μB_per_formula_unit": 0.0, "site_moments_μB": {"Ni": [1.34, -1.34], "Co1": [2.29, -2.29], "Co2": [2.28, -2.28], "Co3": [2.28, -2.28], "Cr1": [2.71, -2.71], "Cr2": [2.67, -2.67], "Cr3": [2.67, -2.67], "Cr4": [2.69, -2.69], "S1": [0.09, -0.09], "S2": [0.09, -0.09], "S4": [0.04, -0.04], "S5": [0.11, -0.11], "S6": [0.11, -0.11], "S7": [0.08, -0.08], "S8": [0.1, -0.1]}, "list_of_orders": [{"order": "Cr opposed to Ni and Co (spins opposed in none of the Cr1–Cr3 pairs at 3.46 Å, none of the Cr1–Cr4 pairs at 3.51 Å, none of the Cr2–Cr3 pairs at 3.53 Å, all of the Cr3–Ni pairs at 4.09 Å and all of the Co3–Cr3 pairs at 4.09 Å)", "energy_meV_per_magnetic_atom": -48}, {"order": "the ground state's order (spins opposed in all of the Cr1–Cr3 pairs at 3.46 Å, none of the Cr1–Cr4 pairs at 3.51 Å, none of the Cr2–Cr3 pairs at 3.53 Å, all of the Cr3–Ni pairs at 4.09 Å and none of the Co3–Cr3 pairs at 4.09 Å)", "energy_meV_per_magnetic_atom": -48}, {"order": "spins opposed in all of the Cr1–Cr3 pairs at 3.46 Å, all of the Cr1–Cr4 pairs at 3.51 Å, none of the Cr2–Cr3 pairs at 3.53 Å, all of the Cr3–Ni pairs at 4.09 Å and all of the Co3–Cr3 pairs at 4.09 Å", "energy_meV_per_magnetic_atom": -44}, {"order": "Co opposed to Ni and Cr (spins opposed in none of the Cr1–Cr3 pairs at 3.46 Å, none of the Cr1–Cr4 pairs at 3.51 Å, none of the Cr2–Cr3 pairs at 3.53 Å, none of the Cr3–Ni pairs at 4.09 Å and all of the Co3–Cr3 pairs at 4.09 Å)", "energy_meV_per_magnetic_atom": -33}, {"order": "Co and Cr opposed to Ni (spins opposed in none of the Cr1–Cr3 pairs at 3.46 Å, none of the Cr1–Cr4 pairs at 3.51 Å, none of the Cr2–Cr3 pairs at 3.53 Å, all of the Cr3–Ni pairs at 4.09 Å and none of the Co3–Cr3 pairs at 4.09 Å)", "energy_meV_per_magnetic_atom": 0}]}, "structure": {"cell": {"a": 6.99, "c": 34.375}, "sites": [["Ni", "3a", 0, 0, -0.001], ["Co", "3a", 0, 0, 0.1249], ["Co", "3a", 0, 0, 0.5], ["Co", "3a", 0, 0, 0.6249], ["Cr", "3a", 0, 0, 0.3139], ["Cr", "3a", 0, 0, 0.8124], ["Cr", "9b", 0.1657, 0.8343, 0.3959], ["Cr", "9b", 0.1671, 0.8329, 0.8957], ["S", "3a", 0, 0, 0.1911], ["S", "3a", 0, 0, 0.4337], ["S", "3a", 0, 0, 0.6913], ["S", "3a", 0, 0, 0.9328], ["S", "9b", 0.1551, 0.8449, 0.2699], ["S", "9b", 0.1556, 0.8444, 0.7695], ["S", "9b", 0.1738, 0.8262, 0.0231], ["S", "9b", 0.1771, 0.8229, 0.5221]], "relaxed_in": "r²SCAN", "starting_structure": "a calculated one from the Alexandria database"}, "ground_state": {"method": "r²SCAN", "program": "dft", "energy_above_hull_meV_per_atom": 5}, "notes_on_the_results": {"notes": ["By their coarse meshes of k-points, the list's energies can be several meV off.", "The magnetic order is undecided, since the lowest states are too close to rank with confidence. One of them has a net moment of 13.0 μB per formula unit, and the values are for another. Spins are opposed in all of the Cr1–Cr3 pairs at 3.46 Å and in none of the Cr3–Cr3 pairs at 3.48 Å.", "This is the lowest state found from 57 collinear starts. The list's distances and energies, per Ni or Co or Cr atom, are from rougher runs with fewer k-points, on the structure relaxed from parallel spins. With the two compared states relaxed and with the full k-points, this state lies 56 meV per Ni or Co or Cr atom below the state that parallel spins led to. The order that is lowest in the list has no final run to set against this one, so the pattern of the opposed spins is in doubt. Some spins of a parallel start turned over by themselves, so there is no relaxed parallel state to compare with. The list leaves out further states, from −42 up. In the list, the states at −33 and 0 are metals."]}}